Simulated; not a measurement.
{"formula": "Zr2Rh3Cu4", "space_group": "C2/m", "property": "Bader charges", "method": {"name": "r²SCAN, with Bader's analysis of the density", "program": "our DFT code", "known_error": "In our tests on over 100 crystals, our DFT code's and VASP's mean charges of an element differed by 0.01 e in the median, and by about 0.3 e at most, in perchlorates, where our DFT code's match a calculation with all the electrons."}, "notes": ["Sites are numbered by element in the order of the structure's list, and are given only where an element's atoms differ by 0.05 e or more.", "A Bader charge is not an oxidation state: in a salt it's usually smaller, and in an alloy it also counts how the atoms share the space.", "Our own script averages the atoms' charges, and gives any maximum of the density on a bond between two like atoms of a non-metal or metalloid to those atoms.", "Electrons between the atoms, as in an electride, count as an atom's unless the density has a maximum there."], "structure": {"cell": {"a": 9.034, "b": 3.794, "c": 8.212, "beta": 112.87}, "sites": [["Zr", "4i", 0.332, 0, 0.7704], ["Rh", "2a", 0, 0, 0], ["Rh", "4i", 0.342, 0, 0.4419], ["Cu", "4i", 0.0052, 0, 0.6676], ["Cu", "4i", 0.3314, 0, 0.1067]], "relaxed_in": "r²SCAN", "starting_structure": "a calculated one from the Alexandria database"}, "values": {"mean_charges_e": {"Zr": 1.64, "Rh": -0.82, "Cu": -0.21}, "charges_of_unlike_sites_e": {"Rh1": -0.96, "Rh2": -0.75, "Cu1": -0.14, "Cu2": -0.27}, "mean_basin_volumes_Å3": {"Zr": 12.4, "Rh": 17.6, "Cu": 13.0}}, "ground_state": {"method": "r²SCAN", "program": "our DFT code", "energy_above_hull_meV_per_atom": 94, "magnetic_order": "none"}, "run_times": {"this_property": ["Our DFT code, r²SCAN single point with Bader charges (9 atoms, 800 k-points): 26 s on 16 vCPUs (Intel Xeon)."]}}